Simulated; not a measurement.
{"formula": "BaBeP2O7", "space_group": "P-1", "property": "band gap", "method": {"name": "HSE06, without phonons or spin–orbit coupling, but for the values that name the coupling", "program": "dft"}, "values": {"band_gap_eV": 7.73, "gap_type": "direct", "valence_top_at": "Γ", "conduction_bottom_at": "Γ", "least_direct_gap_eV": 7.73, "band_gap_with_spin_orbit_eV": 7.73}, "structure": {"cell": {"a": 5.129, "b": 7.372, "c": 7.504, "alpha": 102.4, "beta": 94.95, "gamma": 95.78}, "sites": [["Ba", "2i", 0.2274, 0.279, 0.4219], ["Be", "2i", 0.2683, 0.0722, 0.8358], ["P", "2i", 0.2354, 0.7779, 0.27], ["P", "2i", 0.3494, 0.7067, 0.8995], ["O", "2i", 0.0065, 0.1157, 0.7183], ["O", "2i", 0.192, 0.8583, 0.8492], ["O", "2i", 0.2191, 0.6471, 0.0695], ["O", "2i", 0.2388, 0.6579, 0.4088], ["O", "2i", 0.3254, 0.5381, 0.7458], ["O", "2i", 0.364, 0.2118, 0.0323], ["O", "2i", 0.487, 0.9165, 0.2948]], "relaxed_in": "r²SCAN", "starting_structure": "a guess, made by putting other elements into another crystal's structure, and relaxing or resizing it with learned potentials"}, "ground_state": {"method": "r²SCAN", "program": "dft", "energy_above_hull_meV_per_atom": 1, "band_gap_eV": 6.61, "magnetic_order": "none"}, "notes_on_the_results": {"notes": ["Spin–orbit coupling doesn't change the gap in r²SCAN on this structure, and so is taken not to change HSE06's."], "on_the_method": {"known_error": "In our tests on 19 crystals other than halides to which it gave over 6 eV, HSE06 missed the measured gap, mostly an edge of absorption, by 0.65 eV on average, and was usually too narrow."}}, "run_times": {"this_property": ["HSE06 single point with band energies (22 atoms, 24 k-points, bands at 4 k-points): 12 s on 16 vCPUs (AMD EPYC).", "r²SCAN+SOC single point with band energies (22 atoms, 36 k-points, with a search for the band edges over many further k-points): 19 s on 16 vCPUs (AMD EPYC).", "Together these used 8.3 vCPU-minutes.", "Of these, the runs added for a study of the band edges with spin–orbit coupling (methods run: r²SCAN+SOC) used 5.1 vCPU-minutes.", "A calculation may also rest on runs that weren't added for it."]}}